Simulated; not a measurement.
{"material": "amorphous SiO₂/largely crystalline HfO₂ with an oxide layer of 75% Tc and 25% Zr", "family": "dipole layers between amorphous silica and largely crystalline hafnia", "design": {"dopant": "Tc", "codopant": "Zr", "share": 25}, "added_cations_1e14_per_cm2": {"Tc": 5.44, "Zr": 1.81}, "method": "Learned potentials made this structure. NEP89 quenched the two films, and PET-MAD relaxed them, and then, with every mass set to 25 u, melted the middle of the stack at 5000 K, held it at 3200 K for 4.5 ps, cooled it to 1400 K in 9 ps and then to 100 K, and relaxed it. r²SCAN at 500 eV (PAW, Γ point, dipole correction) then relaxed it for up to 12 steps, towards 0.12 eV/Å. Atoms tagged 0 stayed where the potentials put them, and those tagged 2 moved as one body. The undoped stacks' and crystalline oxides' values were calculated beforehand in the DFT code, with the same PAW files. A threshold shift is the vacuum step of a blank, which is the same stack with a layer of HfO₂, less this stack's. In trials with Tc alone, no chain of bonds joined the silica to the hafnia in 8 of 11 cells. The shift of such a cell is that of two separate faces with the oxide between them, and not of a bonded gate stack.", "check_against_measurements": "This method missed its check: for six elements, differences between mean shifts were 0.32 V off, where 0.25 was allowed and predicting no change gives 0.44. That supports a large change's direction, and not its size. The other quantities are unchecked. No measured shift was compared for Tc. No measured shift was compared for Zr.", "limits": "There is no silicon channel, gate metal or fixed charge, and the layer was put at the interface by hand. The potentials have no explicit long-range electrostatics. PET-MAD's energies favour large dipoles more than r²SCAN's do, so it probably exaggerates differences between layers. The slab's free faces can set its gap. The melt's height is fixed by an assumed volume for each oxide, which the added thickness mostly repeats.", "note": "This is one small glass. Its step scatters from glass to glass by 0.6 to 1.2 V, depending on the layer, so only the mean of many is a prediction. A state's shares are as the DFT code divides it among the atoms, and another division would give other shares.", "zero_of_the_shifts": "The blank only adds HfO₂ to HfO₂, which should shift nothing, yet its vacuum step lies 0.26 ± 0.05 V from that of the stack with no layer, for an unknown cause. So the zero of these shifts is unsure by about that much, and those from the blank were mostly more negative than the measured ones. This layer's mean shift is negative from the blank and positive from the stack with no layer, so the calculation doesn't show which way it moves a threshold.", "left_out_of_the_mean_because": "the gap was under 0.2 eV", "r2SCAN": {"vacuum_step_hafnia_less_silica_eV": -2.58, "slab_gap_eV": 0.017, "highest_filled_state_shares": {"O": 0.94, "Si": 0.04, "Hf": 0.0, "Tc": 0.01, "Zr": 0.02}, "lowest_empty_state_shares": {"O": 0.42, "Si": 0.0, "Hf": 0.04, "Tc": 0.54, "Zr": 0.0}, "threshold_shift_V": 1.157, "largest_force_left_eV_per_angstrom": 0.433, "dopants": {"Tc": {"effective_coordination_number": 4.08, "oxygen_bond_angstrom": 1.737, "share_of_its_oxygens_on_Si": 0.0, "share_of_its_oxygens_on_Hf": 0.54}, "Zr": {"effective_coordination_number": 4.28, "oxygen_bond_angstrom": 2.009, "share_of_its_oxygens_on_Si": 0.38, "share_of_its_oxygens_on_Hf": 0.25}}, "Si_O_Si_bridges": 47, "oxygens_on_one_Si": 3, "O_O_bonds": 0}, "structure_from_the_learned_potentials": {"cell_angstrom": [10.5, 10.5, 32.0], "elements": "O O Si O O O O O O Si Si O Si Si Si O O O Si O O O Si O O O Si Si O O Si O O O Si O Si O O Si O O O O O Si O Si O Si Si O O Si Si Si O O O O O Si O O O O Si Si O O O O Hf Hf O Hf O O Hf O Hf O O Hf Hf O Hf O Hf O O O O O O Hf O O O O O Hf O Hf O O Hf Hf O O Hf O O O O O O O O O Hf O O O O Hf O O Hf Hf Hf O O Hf O Hf Hf O O O O O Hf O O O O Tc O O O O O Tc O O O Tc O O Tc O O O Zr O Zr Tc O O O O O O O Tc O", "tags": "100001000111110101000100000111101001000111011101100111001001000100101010111212121111222121222211111122111121212122212122121122121111222222221122111111111111111111111111111111111", "positions_angstrom": [[5.294, 4.533, 10.409], [2.27, 1.735, 8.655], [4.449, 5.534, 6.458], [8.019, 7.15, 5.465], [8.524, 3.012, 6.689], [10.127, 5.35, 10.637], [5.318, 6.712, 5.717], [0.569, 9.319, 8.905], [6.514, 10.289, 7.955], [2.942, 0.771, 9.749], [2.321, 7.964, 12.054], [5.853, 8.531, 9.989], [0.699, 2.802, 13.042], [2.275, 0.322, 12.517], [6.81, 8.898, 8.773], [7.555, 2.323, 13.7], [5.598, 1.404, 6.092], [8.344, 9.053, 9.386], [6.651, 0.181, 6.357], [6.735, 7.722, 7.663], [9.37, 0.597, 8.109], [3.832, 0.708, 12.779], [8.494, 4.187, 7.802], [1.124, 5.967, 8.58], [9.398, 8.479, 7.156], [2.342, 7.92, 7.434], [1.857, 1.486, 7.067], [9.677, 3.77, 10.504], [4.38, 1.189, 10.269], [2.209, 6.665, 13.034], [7.166, 3.092, 12.342], [7.057, 4.287, 8.502], [4.15, 4.98, 12.685], [2.818, 5.676, 6.363], [5.484, 4.293, 8.847], [1.746, 4.021, 13.288], [4.62, 2.615, 6.59], [8.17, 0.663, 5.92], [8.886, 5.684, 7.386], [5.476, 8.418, 11.695], [1.818, 9.296, 12.854], [5.922, 6.811, 11.666], [1.88, 10.378, 6.835], [3.815, 8.326, 11.588], [0.208, 2.925, 11.465], [1.062, 6.023, 10.206], [4.791, 5.529, 8.053], [2.572, 5.163, 12.504], [5.747, 8.391, 13.518], [1.972, 9.331, 8.069], [1.638, 6.504, 7.114], [8.259, 3.309, 11.15], [1.369, 1.35, 13.338], [5.498, 5.297, 11.842], [9.27, 1.555, 6.785], [6.573, 7.714, 6.043], [1.342, 7.526, 10.791], [0.367, 1.914, 6.508], [4.869, 4.063, 5.858], [5.951, 2.191, 11.835], [4.868, 2.918, 8.192], [9.285, 6.987, 6.504], [3.149, 9.836, 9.061], [6.669, 4.576, 12.693], [9.59, 3.572, 8.83], [6.321, 9.27, 5.57], [5.068, 0.874, 11.704], [9.541, 9.507, 8.412], [1.916, 0.61, 10.969], [3.066, 2.214, 6.27], [2.214, 5.101, 10.903], [0.346, 6.641, 6.112], [1.338, 4.734, 22.327], [8.255, 9.661, 22.297], [10.043, 5.829, 22.904], [3.094, 0.802, 24.998], [6.646, 5.83, 22.886], [8.344, 9.893, 24.519], [4.956, 4.634, 22.373], [6.593, 7.488, 26.532], [9.967, 6.956, 21.146], [5.248, 5.64, 20.748], [9.83, 0.637, 22.718], [4.829, 9.521, 22.329], [10.094, 6.049, 25.009], [3.09, 4.675, 26.483], [8.348, 3.385, 26.105], [3.147, 5.502, 22.893], [4.846, 8.636, 26.103], [6.636, 3.315, 22.653], [1.346, 7.165, 24.717], [4.843, 1.92, 24.712], [4.845, 7.168, 24.714], [3.092, 9.926, 26.466], [2.367, 8.082, 17.393], [8.358, 4.33, 22.428], [6.851, 6.779, 16.003], [2.863, 2.02, 19.51], [8.337, 8.195, 20.869], [2.422, 2.95, 22.154], [10.093, 7.488, 26.532], [3.094, 6.048, 25.009], [1.218, 6.11, 20.95], [5.998, 9.954, 18.998], [6.54, 8.449, 22.669], [1.26, 3.048, 17.265], [6.593, 6.052, 25.006], [6.636, 7.03, 21.1], [10.098, 2.235, 26.526], [6.548, 0.56, 22.907], [8.344, 8.639, 26.104], [4.636, 6.251, 17.609], [8.349, 4.644, 24.526], [1.348, 1.919, 24.707], [1.34, 9.891, 24.519], [4.701, 2.897, 21.252], [6.596, 9.931, 26.475], [10.17, 3.341, 22.483], [4.85, 9.892, 24.52], [10.099, 4.677, 26.483], [10.225, 1.903, 21.065], [3.094, 2.232, 26.532], [8.114, 9.542, 18.253], [9.357, 4.475, 18.042], [4.84, 4.641, 24.527], [4.844, 3.384, 26.107], [5.412, 8.582, 20.367], [6.595, 4.678, 26.477], [7.931, 2.834, 18.433], [6.472, 1.786, 21.25], [1.505, 9.684, 22.47], [9.798, 10.406, 20.201], [8.343, 7.168, 24.715], [10.096, 0.8, 24.999], [6.594, 2.238, 26.528], [1.344, 8.635, 26.104], [6.594, 0.802, 25.0], [3.097, 7.485, 26.535], [10.094, 9.929, 26.474], [8.346, 1.919, 24.712], [7.041, 6.912, 18.874], [3.08, 8.562, 22.273], [1.347, 3.384, 26.105], [1.344, 4.64, 24.524], [0.189, 10.185, 17.584], [1.248, 5.502, 18.324], [5.036, 0.092, 15.377], [9.753, 9.46, 18.762], [4.231, 0.228, 18.084], [9.859, 2.203, 18.954], [7.333, 10.499, 20.693], [8.377, 5.631, 20.896], [4.677, 0.473, 20.823], [3.201, 1.734, 21.105], [6.706, 4.445, 17.731], [5.952, 10.052, 11.808], [2.263, 5.898, 15.744], [6.288, 6.148, 17.523], [10.084, 2.752, 14.2], [10.453, 7.233, 16.361], [3.935, 0.897, 16.48], [3.22, 0.566, 22.861], [10.344, 8.566, 22.322], [5.941, 8.957, 17.274], [8.713, 1.48, 14.936], [8.265, 2.753, 20.794], [6.442, 8.967, 15.215], [0.435, 3.812, 18.484], [10.398, 7.871, 19.147], [6.464, 1.65, 19.063], [0.856, 3.62, 20.255], [2.348, 0.634, 16.027], [1.478, 0.668, 21.067], [8.041, 10.067, 14.93], [4.258, 2.545, 16.483], [1.46, 6.729, 16.947], [8.165, 2.04, 16.714]]}, "structure_after_r2SCAN": {"cell_angstrom": [10.5, 10.5, 32.0], "elements": "O O Si O O O O O O Si Si O Si Si Si O O O Si O O O Si O O O Si Si O O Si O O O Si O Si O O Si O O O O O Si O Si O Si Si O O Si Si Si O O O O O Si O O O O Si Si O O O O Hf Hf O Hf O O Hf O Hf O O Hf Hf O Hf O Hf O O O O O O Hf O O O O O Hf O Hf O O Hf Hf O O Hf O O O O O O O O O Hf O O O O Hf O O Hf Hf Hf O O Hf O Hf Hf O O O O O Hf O O O O Tc O O O O O Tc O O O Tc O O Tc O O O Zr O Zr Tc O O O O O O O Tc O", "tags": "100001000111110101000100000111101001000111011101100111001001000100101010111212121111222121222211111122111121212122212122121122121111222222221122111111111111111111111111111111111", "positions_angstrom": [[5.356, 4.462, 10.429], [2.27, 1.735, 8.655], [4.449, 5.534, 6.458], [8.019, 7.15, 5.465], [8.524, 3.012, 6.689], [10.186, 5.338, 10.666], [5.318, 6.712, 5.717], [0.569, 9.319, 8.905], [6.514, 10.289, 7.955], [2.894, 0.766, 9.761], [2.336, 7.88, 12.095], [5.837, 8.581, 9.997], [0.828, 2.908, 12.836], [2.124, 0.275, 12.531], [6.81, 8.898, 8.773], [7.916, 2.116, 13.477], [5.598, 1.404, 6.092], [8.336, 9.052, 9.392], [6.651, 0.181, 6.357], [6.735, 7.722, 7.663], [9.37, 0.597, 8.109], [3.639, 0.799, 12.841], [8.494, 4.187, 7.802], [1.124, 5.967, 8.58], [9.398, 8.479, 7.156], [2.342, 7.92, 7.434], [1.857, 1.486, 7.067], [9.699, 3.776, 10.456], [4.265, 1.311, 10.362], [2.176, 6.525, 13.012], [7.261, 3.012, 12.322], [7.057, 4.287, 8.502], [4.318, 5.127, 12.668], [2.818, 5.676, 6.363], [5.484, 4.293, 8.847], [2.177, 3.76, 13.038], [4.62, 2.615, 6.59], [8.17, 0.663, 5.92], [8.886, 5.684, 7.386], [5.526, 8.381, 11.668], [1.809, 9.224, 12.883], [6.084, 6.781, 11.529], [1.88, 10.378, 6.835], [3.87, 8.171, 11.724], [0.322, 2.92, 11.29], [1.109, 6.016, 10.193], [4.791, 5.529, 8.053], [2.754, 5.125, 12.386], [6.132, 8.377, 13.295], [1.972, 9.331, 8.069], [1.638, 6.504, 7.114], [8.289, 3.263, 11.078], [1.027, 1.27, 13.286], [5.669, 5.272, 11.809], [9.27, 1.555, 6.785], [6.573, 7.714, 6.043], [1.382, 7.511, 10.804], [0.367, 1.914, 6.508], [4.869, 4.063, 5.858], [5.899, 2.197, 12.05], [4.868, 2.918, 8.192], [9.285, 6.987, 6.504], [3.149, 9.836, 9.061], [6.807, 4.519, 12.695], [9.59, 3.572, 8.83], [6.321, 9.27, 5.57], [4.921, 0.96, 11.795], [9.541, 9.507, 8.412], [1.843, 0.544, 10.972], [3.066, 2.214, 6.27], [2.332, 5.116, 10.809], [0.346, 6.641, 6.112], [2.365, 5.227, 21.823], [9.274, 10.103, 21.79], [11.059, 6.314, 22.355], [4.107, 1.306, 24.456], [7.646, 6.308, 22.348], [9.356, 10.398, 23.977], [5.943, 5.126, 21.835], [7.605, 7.993, 25.99], [10.98, 7.404, 20.564], [6.222, 6.158, 20.232], [10.868, 1.071, 22.118], [5.837, 10.022, 21.822], [11.106, 6.554, 24.467], [4.102, 5.18, 25.94], [9.36, 3.889, 25.563], [4.156, 6.056, 22.361], [5.858, 9.141, 25.561], [7.664, 3.802, 22.142], [2.358, 7.67, 24.174], [5.855, 2.424, 24.17], [5.857, 7.672, 24.172], [4.104, 10.43, 25.924], [3.362, 8.52, 17.154], [9.394, 4.804, 21.872], [7.578, 7.047, 15.57], [3.959, 2.477, 18.941], [9.353, 8.669, 20.345], [3.513, 3.562, 21.517], [11.105, 7.992, 25.99], [4.107, 6.553, 24.467], [2.154, 6.411, 20.291], [6.973, 10.442, 18.476], [7.544, 8.927, 22.159], [2.155, 3.175, 16.605], [7.606, 6.556, 24.464], [7.651, 7.503, 20.594], [11.11, 2.739, 25.983], [7.534, 1.022, 22.366], [9.357, 9.144, 25.562], [5.511, 6.502, 17.392], [9.362, 5.148, 23.984], [2.361, 2.424, 24.165], [2.352, 10.395, 23.976], [5.769, 3.4, 20.674], [7.609, 10.436, 25.933], [11.229, 3.802, 21.79], [5.862, 10.396, 23.978], [11.111, 5.182, 25.941], [11.136, 2.296, 20.417], [4.106, 2.736, 25.99], [8.997, 9.959, 17.84], [10.34, 4.722, 17.282], [5.852, 5.146, 23.984], [5.856, 3.889, 25.565], [6.48, 9.117, 19.886], [7.607, 5.182, 25.935], [8.876, 3.117, 17.812], [7.536, 2.282, 20.748], [2.476, 10.249, 21.912], [11.168, 10.68, 19.394], [9.355, 7.672, 24.173], [11.108, 1.304, 24.457], [7.606, 2.742, 25.986], [2.357, 9.139, 25.561], [7.606, 1.307, 24.458], [4.109, 7.99, 25.993], [11.106, 10.434, 25.932], [9.358, 2.423, 24.17], [8.018, 7.246, 18.362], [4.053, 9.136, 21.704], [2.359, 3.888, 25.563], [2.357, 5.144, 23.982], [0.906, 10.256, 16.664], [2.338, 5.703, 17.544], [5.806, 0.353, 14.834], [10.682, 9.71, 18.068], [5.231, 0.719, 17.536], [10.765, 2.497, 18.322], [8.635, 11.118, 20.203], [9.374, 6.123, 20.37], [5.739, 0.953, 20.29], [4.277, 2.246, 20.549], [7.628, 4.736, 17.234], [5.732, 10.088, 11.791], [3.791, 6.624, 15.242], [7.155, 6.422, 17.13], [10.257, 3.258, 13.941], [11.799, 7.558, 15.649], [4.759, 1.237, 15.923], [4.259, 1.131, 22.312], [11.42, 9.019, 21.722], [6.787, 9.314, 16.857], [9.414, 1.454, 14.467], [9.251, 3.317, 20.21], [7.101, 9.133, 14.837], [1.41, 4.113, 17.761], [11.19, 8.065, 18.434], [7.401, 2.078, 18.598], [1.85, 3.886, 19.459], [3.151, 0.843, 15.659], [2.506, 1.295, 20.561], [8.768, 10.023, 14.456], [5.002, 2.891, 15.753], [2.731, 7.154, 16.413], [8.921, 2.006, 16.272]]}, "run_times": ["melt and quench of 2 cells with the learned potential PET-MAD, 64 runs (177 atoms): 2,389 to 5,946 s each on 4 vCPUs (AMD EPYC, Intel Xeon).", "r²SCAN relaxation, 128 runs (177 atoms): 175 to 1,146 s each on 16 vCPUs (AMD EPYC, Intel Xeon).", "HSE06 single point, 2 runs (177 atoms): 829 to 1,433 s each on 16 vCPUs (AMD EPYC, Intel Xeon)."]}